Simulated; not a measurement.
{"material": "amorphous SiO₂/largely crystalline HfO₂ with an oxide layer of 75% Lu and 25% Ge", "family": "dipole layers between amorphous silica and largely crystalline hafnia", "design": {"dopant": "Ge", "codopant": "Lu", "share": 75}, "added_cations_1e14_per_cm2": {"Ge": 1.81, "Lu": 5.44}, "method": "Learned potentials made this structure. NEP89 quenched the two films, and PET-MAD relaxed them, and then, with every mass set to 25 u, melted the middle of the stack at 5000 K, held it at 3200 K for 4.5 ps, cooled it to 1400 K in 9 ps and then to 100 K, and relaxed it. r²SCAN at 500 eV (PAW, Γ point, dipole correction) then relaxed it for up to 12 steps, towards 0.12 eV/Å. Atoms tagged 0 stayed where the potentials put them, and those tagged 2 moved as one body. The undoped stacks' and crystalline oxides' values were calculated beforehand in the DFT code, with the same PAW files. A threshold shift is the vacuum step of a blank, which is the same stack with a layer of HfO₂, less this stack's.", "check_against_measurements": "This method missed its check: for six elements, differences between mean shifts were 0.32 V off, where 0.25 was allowed and predicting no change gives 0.44. That supports a large change's direction, and not its size. The other quantities are unchecked. No measured shift was compared for Ge. No measured shift was compared for Lu.", "limits": "There is no silicon channel, gate metal or fixed charge, and the layer was put at the interface by hand. The potentials have no explicit long-range electrostatics. PET-MAD's energies favour large dipoles more than r²SCAN's do, so it probably exaggerates differences between layers. The slab's free faces can set its gap. The melt's height is fixed by an assumed volume for each oxide, which the added thickness mostly repeats.", "note": "This is one small glass. Its step scatters from glass to glass by 0.6 to 1.2 V, depending on the layer, so only the mean of many is a prediction. A state's shares are as the DFT code divides it among the atoms, and another division would give other shares.", "zero_of_the_shifts": "The blank only adds HfO₂ to HfO₂, which should shift nothing, yet its vacuum step lies 0.26 ± 0.05 V from that of the stack with no layer, for an unknown cause. So the zero of these shifts is unsure by about that much, and those from the blank were mostly more negative than the measured ones. This layer's mean shift is negative from the blank and positive from the stack with no layer, so the calculation doesn't show which way it moves a threshold.", "threshold_shift_of_all_cells_V": {"mean": -0.256, "standard_error": 0.082, "cells": 127, "mean_from_the_stack_with_no_layer": 0.015}, "r2SCAN": {"vacuum_step_hafnia_less_silica_eV": -1.395, "slab_gap_eV": 4.239, "highest_filled_state_shares": {"O": 0.81, "Si": 0.01, "Hf": 0.0, "Lu": 0.17, "Ge": 0.0}, "lowest_empty_state_shares": {"O": 0.41, "Si": 0.0, "Hf": 0.59, "Lu": 0.0, "Ge": 0.0}, "threshold_shift_V": 0.1, "largest_force_left_eV_per_angstrom": 0.047, "dopants": {"Ge": {"effective_coordination_number": 3.98, "oxygen_bond_angstrom": 1.753, "share_of_its_oxygens_on_Si": 0.75, "share_of_its_oxygens_on_Hf": 0.25}, "Lu": {"effective_coordination_number": 4.92, "oxygen_bond_angstrom": 2.192, "share_of_its_oxygens_on_Si": 0.67, "share_of_its_oxygens_on_Hf": 0.42}}, "Si_O_Si_bridges": 36, "oxygens_on_one_Si": 24, "O_O_bonds": 0}, "structure_from_the_learned_potentials": {"cell_angstrom": [10.5, 10.5, 29.0], "elements": "O O Si O O O O Si O O O Si O O O Si O Si Si O O O O O O O Si O Si Si O O O Si O O Si O Si O Si O O O O Si O O Si O Si O O O O Si O O Si O O Si Si O O Si Si O Si Si O O O O Hf O O O O O O O O O Hf Hf O Hf Hf O O Hf O Hf O O O Hf O Hf Hf O O O O O O Hf Hf O O O Hf Hf O O Hf O Hf O O Hf O O O Hf O O O O Hf Hf O Hf O O O Hf O O O O Hf Hf Lu O Lu O O Lu Ge O Ge O O O Lu O O O O O Lu Lu O", "tags": "100010011000011001001011001001101010111110011001111100111000010011110011221211122212221211122112112121212221221112121211222212211112221121112121111111111111111111111", "positions_angstrom": [[8.342, 7.328, 10.207], [10.329, 9.98, 5.435], [3.38, 1.358, 6.138], [6.757, 5.049, 8.332], [10.288, 9.13, 12.64], [6.169, 8.656, 5.635], [4.841, 9.188, 7.818], [3.857, 8.78, 12.039], [1.371, 10.405, 18.146], [3.032, 5.545, 5.21], [8.821, 7.913, 5.511], [7.364, 7.682, 6.179], [7.902, 3.769, 6.363], [0.68, 9.2, 9.967], [2.721, 2.236, 10.082], [0.332, 0.782, 6.254], [10.494, 8.426, 7.544], [4.035, 2.103, 9.166], [10.331, 9.633, 8.633], [9.469, 2.91, 8.36], [9.973, 8.636, 16.42], [4.723, 3.605, 8.96], [3.196, 0.7, 16.388], [6.431, 9.133, 9.864], [10.488, 4.592, 6.655], [1.016, 7.548, 5.245], [10.085, 3.726, 9.659], [3.54, 8.05, 5.873], [9.413, 3.357, 6.799], [7.284, 5.034, 13.782], [6.836, 3.686, 13.108], [0.295, 0.471, 7.857], [0.184, 2.662, 10.724], [10.304, 8.426, 5.913], [8.999, 4.545, 10.586], [1.853, 0.997, 5.818], [0.938, 9.465, 11.554], [6.083, 5.786, 14.577], [2.697, 9.905, 17.28], [9.628, 2.674, 16.208], [1.653, 2.088, 11.282], [9.912, 2.078, 5.931], [6.963, 6.157, 5.875], [6.24, 5.266, 10.716], [0.772, 4.704, 9.13], [3.625, 4.202, 5.976], [1.872, 6.428, 7.376], [4.575, 7.422, 12.641], [7.741, 8.477, 9.226], [3.962, 8.955, 10.414], [6.171, 4.104, 9.533], [4.099, 9.753, 18.15], [3.558, 1.579, 7.745], [3.666, 2.724, 5.287], [2.281, 8.671, 16.402], [4.993, 9.69, 9.382], [4.926, 0.803, 9.644], [4.324, 0.111, 5.671], [2.386, 6.914, 5.892], [5.187, 4.408, 6.344], [7.48, 7.823, 7.778], [8.451, 9.288, 16.487], [4.714, 9.126, 6.216], [2.556, 3.998, 7.2], [0.059, 5.063, 17.381], [9.696, 3.436, 14.791], [4.831, 1.076, 16.321], [0.737, 3.895, 14.637], [6.7, 4.818, 6.721], [1.29, 4.928, 7.612], [0.982, 0.263, 14.606], [8.79, 9.709, 9.1], [6.407, 5.818, 23.725], [1.157, 8.572, 21.965], [3.187, 3.465, 17.99], [1.149, 5.844, 21.774], [2.95, 4.843, 20.069], [2.428, 5.337, 17.684], [2.838, 3.391, 16.042], [4.661, 8.574, 21.953], [4.66, 0.599, 21.768], [6.407, 0.568, 23.721], [7.979, 6.092, 12.724], [2.905, 5.819, 23.719], [9.91, 9.692, 22.262], [8.155, 1.855, 23.358], [6.475, 7.109, 19.128], [8.156, 7.104, 23.355], [1.403, 1.203, 19.782], [1.235, 2.988, 18.562], [7.98, 2.073, 18.12], [4.657, 1.857, 23.352], [4.656, 3.322, 21.963], [4.674, 0.528, 19.736], [7.999, 4.673, 18.06], [9.907, 8.257, 23.79], [4.203, 7.2, 18.108], [8.111, 0.649, 19.612], [6.405, 8.259, 23.777], [4.739, 5.983, 19.519], [4.657, 7.109, 23.347], [5.104, 8.211, 15.366], [6.405, 3.009, 23.786], [2.858, 10.182, 20.276], [1.153, 3.32, 21.962], [9.904, 5.815, 23.725], [8.163, 8.569, 21.965], [5.569, 8.357, 17.378], [9.902, 4.439, 22.255], [9.904, 3.007, 23.783], [7.494, 7.964, 16.593], [9.872, 4.722, 20.017], [8.069, 5.983, 19.65], [2.903, 4.44, 22.255], [9.855, 9.766, 20.146], [2.91, 8.258, 23.776], [10.476, 8.775, 18.558], [9.91, 0.566, 23.734], [9.707, 3.256, 18.135], [5.011, 2.095, 17.579], [2.904, 3.008, 23.782], [2.91, 9.691, 22.251], [8.162, 0.593, 21.777], [4.658, 5.844, 21.77], [1.317, 7.513, 19.209], [1.155, 1.855, 23.354], [2.911, 0.567, 23.719], [4.924, 1.568, 14.802], [6.305, 1.894, 19.978], [6.405, 9.887, 20.031], [6.467, 3.286, 18.589], [6.407, 4.44, 22.257], [8.153, 3.315, 21.962], [1.154, 7.106, 23.354], [9.261, 7.152, 18.59], [5.882, 10.353, 16.474], [8.154, 5.843, 21.773], [1.17, 5.59, 19.309], [6.43, 4.676, 20.157], [3.283, 2.049, 19.542], [1.152, 0.597, 21.773], [8.544, 9.968, 17.955], [6.413, 9.692, 22.252], [1.75, 5.247, 15.774], [9.513, 0.355, 13.699], [3.14, 6.24, 14.73], [7.838, 2.442, 11.858], [4.414, 10.007, 12.878], [6.953, 2.812, 10.014], [6.091, 10.376, 14.085], [7.859, 5.874, 11.0], [9.373, 2.506, 13.51], [4.703, 6.867, 14.322], [2.2, 8.634, 12.274], [2.232, 2.699, 12.614], [7.54, 0.577, 12.7], [2.355, 1.928, 14.525], [8.179, 10.095, 15.136], [8.557, 4.729, 14.879], [0.384, 6.614, 15.16], [4.929, 4.555, 18.127], [1.242, 0.55, 11.624], [1.158, 8.561, 14.637], [9.182, 6.383, 16.44], [9.898, 1.784, 19.682]]}, "structure_after_r2SCAN": {"cell_angstrom": [10.5, 10.5, 29.0], "elements": "O O Si O O O O Si O O O Si O O O Si O Si Si O O O O O O O Si O Si Si O O O Si O O Si O Si O Si O O O O Si O O Si O Si O O O O Si O O Si O O Si Si O O Si Si O Si Si O O O O Hf O O O O O O O O O Hf Hf O Hf Hf O O Hf O Hf O O O Hf O Hf Hf O O O O O O Hf Hf O O O Hf Hf O O Hf O Hf O O Hf O O O Hf O O O O Hf Hf O Hf O O O Hf O O O O Hf Hf Lu O Lu O O Lu Ge O Ge O O O Lu O O O O O Lu Lu O", "tags": "100010011000011001001011001001101010111110011001111100111000010011110011221211122212221211122112112121212221221112121211222212211112221121112121111111111111111111111", "positions_angstrom": [[8.364, 7.36, 10.18], [10.329, 9.98, 5.435], [3.38, 1.358, 6.138], [6.757, 5.049, 8.332], [10.327, 9.194, 12.63], [6.169, 8.656, 5.635], [4.841, 9.188, 7.818], [3.902, 8.84, 11.961], [1.422, 10.741, 18.032], [3.032, 5.545, 5.21], [8.821, 7.913, 5.511], [7.364, 7.682, 6.179], [7.902, 3.769, 6.363], [0.695, 9.203, 9.954], [2.696, 2.238, 10.032], [0.332, 0.782, 6.254], [10.494, 8.426, 7.544], [4.037, 2.108, 9.16], [10.331, 9.633, 8.633], [9.469, 2.91, 8.36], [10.041, 8.945, 16.312], [4.723, 3.605, 8.96], [3.234, 1.03, 16.325], [6.433, 9.15, 9.858], [10.488, 4.592, 6.655], [1.016, 7.548, 5.245], [10.067, 3.759, 9.642], [3.54, 8.05, 5.873], [9.413, 3.357, 6.799], [7.27, 5.173, 13.765], [6.812, 3.809, 13.13], [0.295, 0.471, 7.857], [0.155, 2.7, 10.709], [10.304, 8.426, 5.913], [8.988, 4.593, 10.565], [1.853, 0.997, 5.818], [0.96, 9.512, 11.526], [6.095, 5.95, 14.582], [2.759, 10.216, 17.201], [9.765, 2.92, 16.134], [1.63, 2.138, 11.23], [9.912, 2.078, 5.931], [6.963, 6.157, 5.875], [6.229, 5.284, 10.7], [0.767, 4.724, 9.126], [3.625, 4.202, 5.976], [1.872, 6.428, 7.376], [4.624, 7.486, 12.55], [7.741, 8.502, 9.211], [3.939, 8.953, 10.336], [6.159, 4.119, 9.524], [4.161, 10.063, 18.061], [3.558, 1.579, 7.745], [3.666, 2.724, 5.287], [2.364, 8.98, 16.322], [5.0, 9.707, 9.361], [4.931, 0.814, 9.635], [4.324, 0.111, 5.671], [2.386, 6.914, 5.892], [5.187, 4.408, 6.344], [7.48, 7.823, 7.778], [8.52, 9.58, 16.376], [4.714, 9.126, 6.216], [2.556, 3.998, 7.2], [0.107, 5.378, 17.251], [9.748, 3.654, 14.702], [4.869, 1.387, 16.179], [0.759, 4.172, 14.488], [6.7, 4.818, 6.721], [1.29, 4.928, 7.612], [1.019, 0.478, 14.513], [8.79, 9.73, 9.084], [6.456, 6.233, 23.594], [1.206, 8.987, 21.833], [3.237, 3.814, 17.853], [1.198, 6.259, 21.642], [2.996, 5.237, 19.945], [2.468, 5.674, 17.558], [2.862, 3.717, 15.92], [4.71, 8.989, 21.821], [4.709, 1.014, 21.636], [6.456, 0.983, 23.589], [7.937, 6.207, 12.672], [2.954, 6.234, 23.587], [9.959, 10.107, 22.13], [8.204, 2.27, 23.226], [6.53, 7.476, 18.979], [8.205, 7.519, 23.223], [1.459, 1.567, 19.645], [1.292, 3.339, 18.457], [8.033, 2.416, 17.987], [4.706, 2.272, 23.22], [4.705, 3.737, 21.831], [4.729, 0.89, 19.609], [8.054, 5.027, 17.924], [9.956, 8.672, 23.658], [4.258, 7.517, 17.942], [8.171, 1.003, 19.468], [6.454, 8.674, 23.645], [4.788, 6.34, 19.384], [4.706, 7.524, 23.215], [5.221, 8.47, 15.219], [6.454, 3.424, 23.654], [2.911, 10.562, 20.146], [1.202, 3.734, 21.83], [9.953, 6.23, 23.594], [8.212, 8.984, 21.833], [5.638, 8.677, 17.266], [9.951, 4.854, 22.123], [9.953, 3.422, 23.651], [7.565, 8.254, 16.48], [9.913, 5.092, 19.896], [8.12, 6.339, 19.518], [2.952, 4.855, 22.123], [9.91, 10.133, 20.011], [2.959, 8.673, 23.644], [10.529, 9.12, 18.431], [9.959, 0.981, 23.602], [9.766, 3.59, 18.025], [5.089, 2.454, 17.388], [2.953, 3.423, 23.65], [2.959, 10.106, 22.119], [8.212, 1.008, 21.645], [4.707, 6.259, 21.638], [1.387, 7.881, 19.082], [1.204, 2.27, 23.222], [2.96, 0.982, 23.587], [4.901, 1.783, 14.628], [6.352, 2.268, 19.837], [6.462, 10.262, 19.91], [6.518, 3.639, 18.445], [6.456, 4.855, 22.125], [8.202, 3.73, 21.83], [1.203, 7.521, 23.222], [9.347, 7.473, 18.474], [5.906, 10.655, 16.356], [8.203, 6.258, 21.641], [1.212, 5.965, 19.174], [6.482, 5.05, 20.023], [3.355, 2.403, 19.386], [1.201, 1.012, 21.641], [8.579, 10.285, 17.832], [6.462, 10.106, 22.12], [1.752, 5.526, 15.663], [9.581, 0.517, 13.565], [3.148, 6.579, 14.676], [7.85, 2.608, 11.835], [4.509, 10.085, 12.729], [6.96, 2.833, 9.973], [6.119, 10.562, 13.981], [7.839, 5.921, 10.961], [9.402, 2.685, 13.461], [4.759, 7.077, 14.266], [2.251, 8.745, 12.255], [2.225, 2.798, 12.524], [7.596, 0.717, 12.594], [2.332, 2.182, 14.478], [8.219, 10.372, 15.028], [8.58, 4.912, 14.821], [0.386, 6.884, 15.047], [4.968, 4.899, 18.018], [1.193, 0.609, 11.579], [1.264, 8.773, 14.552], [9.189, 6.659, 16.317], [9.946, 2.142, 19.562]]}, "run_times": ["melt and quench of 2 cells with the learned potential PET-MAD, 64 runs (165 atoms): 2,014 to 6,081 s each on 4 vCPUs (AMD EPYC, Intel Xeon).", "r²SCAN relaxation, 128 runs (165 atoms): 111 to 1,196 s each on 16 vCPUs (AMD EPYC, Intel Xeon).", "HSE06 single point, 4 runs (165 atoms): 721 to 975 s each on 16 vCPUs (AMD EPYC, Intel Xeon)."]}